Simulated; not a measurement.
{"formula": "Ho2SiO4Se", "space_group": "Pbcm", "property": "large polarons", "method": {"name": "r²SCAN, by Fröhlich's model and Feynman's solution of it, from the band masses, the Born charges and the vibrations at Γ", "program": "our DFT code", "known_error": "In our tests on six simple semiconductors and halides, the electrons' coupling lay within 20% of the value that follows from measurements in five (listed by Devreese, arXiv:cond-mat/0004497) and was half of it in CuCl (whose measured phonon we took from memory), and holes, edges of d or f bands and compounds of Pb, Bi or Po weren't tested; none of those tests used our PAW files with 4f in the core."}, "notes": ["Spin–orbit coupling is left out. Where an edge is made of the levels of Se, other than s levels, it can change that carrier's mass severalfold, and the other values change with the mass.", "With 4f held in the core, the band edges are those of the other electrons, and the real crystal may have a 4f level between them.", "Masses are in electron masses, at the polar phonons' energy from each band edge, and α is the Fröhlich coupling. The model leaves out short-range forces, which can trap a carrier whatever its α.", "Here k is in the reciprocal vectors of the cell that is given.", "The remaining notes are on the crystal's structure and ground state.", "Ho is calculated as trivalent, with its 4f electrons held in the core, so their moment and levels are left out. Its PAW file is pslibrary's, regenerated with an added f projector that was set by agreement with VASP.", "The gap in r²SCAN is usually too narrow, but the 4f levels that are left out, above all Pr's and Tb's, can really lie inside a wide gap, and make the real one narrower still."], "structure": {"cell": {"a": 5.971, "b": 6.891, "c": 10.724}, "sites": [["Ho", "4c", 0.1079, 0.25, 0], ["Ho", "4d", 0.3684, 0.5283, 0.25], ["Si", "4c", 0.6125, 0.25, 0], ["O", "8e", 0.2236, 0.5682, 0.0319], ["O", "8e", 0.4451, 0.2407, 0.6208], ["Se", "4d", 0.0756, 0.8731, 0.25]], "relaxed_in": "r²SCAN", "starting_structure": "a calculated one from the Materials Project"}, "values": {"electron_frohlich_coupling": null, "electron_polaron_binding_meV": null, "electron_polaron_mass_m_e": null, "hole_frohlich_coupling": 4.44, "hole_polaron_binding_meV": 201, "hole_polaron_mass_m_e": null, "mean_longitudinal_polar_phonon_meV": 42}, "ground_state": {"method": "r²SCAN", "program": "our DFT code", "energy_above_hull_meV_per_atom": 0, "magnetic_order_without_4f_moments": "none"}, "notes_on_the_results": {"notes": ["ε∞ is 4.77 and ε₀ is 18.7, and 1/ε∞ − 1/ε₀, as a mean over directions, is 0.155. The longitudinal polar modes that screen most lie between 17 and 120 meV. One mean stands for them only roughly.", "Electrons, at Γ: the conductivity mass is 1.2, and α uses ⟨√m⟩² = 1.1, over 2 bands. Summed over the polar modes, α is 3.15, and with a mean phonon of 42 meV the length √(ħ/2mω) is 8.9 Å. The polaron is bound by 139 meV, and its mass is 2.6. With the band's anisotropy, the coupling adds to the polaron's mass, to first order, as α = 3.56 would in a round band. The bands' mixing, which is left out, would make the polaron heavier. By direction and band, the masses run from about 0.33 to 3.3 or more, so one mass stands for them only roughly. None of these numbers for the electrons counts as a value, since in r²SCAN another valley at the zone-boundary point k = (0.5, 0, 0), or a flat stretch of the band, lies within 0.05 eV of their edge, and the model leaves that out.", "Holes, at Γ: the conductivity mass is 0.93, and α uses ⟨√m⟩² = 2.2. Summed over the polar modes, α is 4.44, and with a mean phonon of 42 meV the length √(ħ/2mω) is 6.4 Å. The polaron is bound by 201 meV, and its mass is 7.9. With the band's anisotropy, the coupling adds to the polaron's mass, to first order, as α = 8.08 would in a round band. By direction and band, the masses run from about 0.32 to 14 or more, so one mass stands for them only roughly. The polaron's mass counts as no value, since at so strong a coupling it rises steeply with any error in α, and the carrier may trap itself.", "Each band within 0.12 eV of an edge is calculated out to 0.4 Å⁻¹ from it, and interpolated smoothly between the calculated directions. The conductivity mass is from the carriers' mean squared speed in those bands, by Boltzmann's weights. Their kT is set to two fifths of the phonons' energy, so that a parabolic band's current would be carried at that energy.", "For the coupling and the range of masses, a band is taken as a parabola in each direction, which understates α and the polaron's mass where it flattens further out. Where it doesn't reach the phonons' energy, the parabola is fitted where it comes nearest to that, and is rough. In the coupling, a split-off band counts by its Boltzmann factor at 300 K, or is left out if it's over 0.04 eV away and flat in some direction. A polaron's mass is the conductivity mass times the factor that Feynman's whole solution gives for the ellipsoid that best fits its band."]}, "run_times": {"this_property": ["Our DFT code, r²SCAN DFPT Γ-point phonons, permittivity and Born charges with their ground state (32 atoms, 24 k-points, 192-point k-mesh for the field's response in a reduced basis): 20 min on 16 vCPUs (Intel Xeon).", "Our DFT code, r²SCAN single point with band energies, 3 runs (32 atoms, 24 k-points): from 14 s (bands at 14 k-points) to 23 s (bands at 56 k-points) on 16 vCPUs (Intel Xeon), summing to 55 s.", "Together these used 5.6 vCPU-hours."]}}